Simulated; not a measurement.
{"formula": "CsSrMn2Br8", "space_group": "P-3", "property": "electric field gradients and quadrupole couplings", "method": {"name": "r²SCAN+U+rVV10 (U = 1.7 eV on Mn)", "program": "dft", "known_error": "In our tests on 74 crystals, none a known magnet or with a U, 83 quadrupole couplings lay typically 10% from the measured ones, but small ones can be far off, and in four salts with nearly degenerate d orbitals Fe's Mössbauer splittings were mostly 1.6 to 3 times too large."}, "notes": ["The gradients are for atoms at rest. Vzz is the tensor's principal value of largest size. A coupling is the size of eQVzz/h, for the isotope's tabulated quadrupole moment Q (Stone, IAEA, INDC(NDS)-0833, 2021). A site's number counts its element's sites in the structure's order.", "The gradients are those of the magnetic state, whose order, uneven filling of the orbitals or slight distortion can give a site a gradient or an asymmetry that the structure's symmetry forbids. Where it makes a site's atoms differ, the largest is given. An NQR line leaves out the hyperfine field of that order, which would split it.", "The remaining notes are on the crystal's structure and ground state.", "r²SCAN+U+rVV10 can choose the wrong magnetic order, or give one to a crystal that really has none."], "caution": "Some of these results are doubtful; see the notes after them.", "values": {"sites": {"Cs": {"Vzz_1e21_V_per_m2": 0.77, "asymmetry": 0.0, "isotope": "133Cs", "quadrupole_coupling_size_MHz": 0.064, "highest_NQR_line_MHz": 0.014}, "Sr": {"Vzz_1e21_V_per_m2": -2.32, "asymmetry": 0.0, "isotope": "87Sr", "quadrupole_coupling_size_MHz": 17.1, "highest_NQR_line_MHz": 2.86}, "Mn": {"Vzz_1e21_V_per_m2": -0.98, "asymmetry": 0.0, "isotope": "55Mn", "quadrupole_coupling_size_MHz": 7.83, "highest_NQR_line_MHz": 2.35}, "Br1": {"Vzz_1e21_V_per_m2": 7.73, "asymmetry": 0.0, "Vzz_axis": "along c (towards a neighbouring Mn)", "isotope": "79Br", "quadrupole_coupling_size_MHz": 57.7, "highest_NQR_line_MHz": 28.9}, "Br2": {"Vzz_1e21_V_per_m2": 16.2, "asymmetry": 0.31, "Vzz_axis": "towards a neighbouring Mn", "isotope": "79Br", "quadrupole_coupling_size_MHz": 121, "highest_NQR_line_MHz": 61.3}}}, "structure": {"cell": {"a": 6.853, "c": 10.169}, "sites": [["Cs", "1a", 0, 0, 0], ["Sr", "1b", 0, 0, 0.5], ["Mn", "2d", "1/3", "2/3", 0.2383], ["Br", "2d", "1/3", "2/3", -0.0021], ["Br", "6g", 0.0194, 0.3523, 0.6867]], "relaxed_in": "r²SCAN+U+rVV10 (U = 1.7 eV on Mn)", "starting_structure": "a calculated one from the Alexandria database"}, "ground_state": {"method": "r²SCAN+U+rVV10", "program": "dft", "energy_above_hull_meV_per_atom": 125, "magnetic_order": "ferromagnetic"}, "notes_on_the_results": {"notes": ["By Löwdin's projections, Br1's p orbital along the axis of Vzz holds 1.78 electrons, and the two across it 1.82 each on average; Br2's p orbital along the axis of Vzz holds 1.75 electrons, and the two across it 1.86 each on average. These counts move charge from anions to cations, so they compare only between sites with like neighbours, and to about 0.03 electron. In our tests an imbalance of under 0.2 electron followed the gradient poorly.", "At Cs, Sr and Mn, a coarser mesh of k-points may change the gradient by up to a quarter, or by 0.04 × 10²¹ V/m² where it is small.", "The remaining notes are on the crystal's structure and ground state.", "The electrons with a U may settle in several states, and this is the lowest that a search found in this cell.", "The ground state's Fermi level lies about 0.2 eV below a gap of about 4.0 eV, with 1 hole between them for every 12 atoms.", "The crystal comes out as a metal with its U, which suits insulators: a U favours moments, and an order of charges or orbitals that would open a gap can be missed."]}, "run_times": {"this_property": ["r²SCAN+U+rVV10 single point with electric field gradients, 2 runs (12 atoms, spin-polarised): 54 s (288 k-points) and 93 s (576 k-points) on 16 vCPUs (Intel Xeon).", "r²SCAN+U+rVV10 single point (12 atoms, 288 k-points, spin-polarised): 80 s on 16 vCPUs (Intel Xeon).", "Together these used 61 vCPU-minutes."]}}